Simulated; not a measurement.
{"formula": "FeRuP", "space_group": "P4/nmm", "property": "magnetic ground state among collinear orders", "method": {"name": "r²SCAN", "program": "dft", "known_error": "On metals of V to Ni other than oxides and halides in our tests, it told rightly whether a magnet has a net moment or is an antiferromagnet in 82 of 96, made strong magnets' net moments 14% too large on average, and gave moments to 13 of 22 that have no magnetic order. Its competing phases and elements may have used any of our builds. Put on one zero, their energies agreed within 0.13 meV per atom in nine of ten, but about one magnetic run in fifty ended in another state."}, "notes": ["The moments are spins alone, and a site's is that within a sphere whose radius is about 0.4 of its atom's shortest bond.", "r²SCAN puts the magnetic metals Cr, Fe and Co too low in energy beside many of their compounds, so one that has been made can seem unstable, most of all where that element is among its competing phases.", "Plain r²SCAN's moments in the antiferromagnetic metals that we tested were about right where the measured ones are large, but 1 to 2 μB too high where those are about 2 μB or less. Plain r²SCAN also gives moments, small or large, to many metals that have no magnetic order.", "In square sheets of Fe in tetrahedra, r²SCAN gives moments that are too large, and often a gap. Real crystals with such sheets are mostly metals, with smaller moments or, as in FeSe and LiFeAs, no magnetic order."], "caution": "Some of these results are doubtful; see the notes after them.", "structure": {"origin_choice": 2, "cell": {"a": 3.481, "c": 6.068}, "sites": [["Fe", "2a", 0.75, 0.25, 0], ["Ru", "2c", 0.25, 0.25, 0.3562], ["P", "2c", 0.25, 0.25, 0.7289]], "relaxed_in": "r²SCAN", "starting_structure": "a calculated one from the Alexandria database"}, "values": {"magnetic_order": "antiferromagnetic", "kind_of_order_is_decided_in_this_method": true, "net_moment_μB_per_formula_unit": 0.0, "site_moments_μB": {"Fe": [2.64, -2.64], "Ru": [0.36, -0.36]}, "list_of_orders": [{"order": "the ground state's order (spins opposed in none of the Fe–Fe pairs at 2.46 Å, none at 3.48 Å and all at 6.09 Å)", "energy_meV_per_magnetic_atom": -24}, {"order": "spins opposed in none of the Fe–Fe pairs at 2.46 Å, none at 3.48 Å and half at 6.09 Å", "energy_meV_per_magnetic_atom": -9.6}, {"order": "parallel spins", "energy_meV_per_magnetic_atom": 0}, {"order": "spins opposed in half of the Fe–Fe pairs at 2.46 Å, all at 3.48 Å and none at 6.09 Å", "energy_meV_per_magnetic_atom": 216}, {"order": "spins opposed in all of the Fe–Fe pairs at 2.46 Å, none at 3.48 Å and all at 6.09 Å", "energy_meV_per_magnetic_atom": 590}]}, "ground_state": {"method": "r²SCAN", "program": "dft", "energy_above_hull_meV_per_atom": 14}, "notes_on_the_results": {"notes": ["By their coarse meshes of k-points, the list's energies can be several meV off.", "Spins are parallel out to 5.50 Å, and opposed in all of the Fe–Fe pairs at 6.07 Å and in all at 6.55 Å. The spins form alternating (001) layers, 6.1 Å apart.", "This is the lowest state found from 12 collinear starts. The list's distances and energies, per Fe, are from rougher runs with fewer k-points, on the structure relaxed from parallel spins. With the two compared states relaxed and with the full k-points, this state lies 27 meV per Fe below parallel spins. The list leaves out further states, from +243 up."]}}